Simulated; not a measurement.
{"formula": "RuS2", "space_group": "Pa-3", "property": "the band gap in LAK, TASK, mTASK or HLE17, semilocal stand-ins for a hybrid", "method": {"name": "a meta-GGA made for gaps, starting from the crystal as relaxed in r²SCAN", "program": "VASP 6.6.1", "settings": {"functional": "HLE17"}, "run_in": "HLE17", "in_general": "Each meta-GGA is self-consistent on the ground state's structure and magnetic order, without spin–orbit coupling. In our tests against measured gaps, mean errors for s–p semiconductors and wide-gap insulators were: TASK +0.1 and −0.5 eV, mTASK +0.4 and +0.5, LAK −0.2 and −2.4, HLE17 −0.3 and −1.7, and r²SCAN −0.6 and −2.5. All were low for oxides with empty d shells, and TASK averaged −0.7 in oxides and fluorides. VASP gives the levels, and our own scripts find the band edges. Any check in GPAW calls Libxc through a wrapper of our own for LAK and HLE17, and makes some of its PAW files afresh.", "caveats": ["HLE17's authors scaled its exchange and correlation empirically, partly to match semiconductors' measured band gaps, and this crystal may have been among those used."]}, "values": {"band_gap_in_HLE17_in_eV": 1.17, "excess_of_the_least_direct_gap_over_the_band_gap_in_HLE17_in_eV": 0.28}, "structure": {"cell": {"a": 5.632}, "sites": [["Ru", "4a", 0, 0, 0], ["S", "8c", 0.3878, 0.3878, 0.3878]], "relaxed_in": "r²SCAN", "starting_structure": "a measured one from the Crystallography Open Database"}, "notes_on_the_results": {"notes": ["Band gap in HLE17, by VASP, on the structure that r²SCAN gave: 1.17 eV, indirect, from a point near k = (0.44, 0, 0) to Γ. The least direct gap is 1.45 eV, at Γ. Here k is in the reciprocal axes of the conventional cell.", "Band gap in r²SCAN itself, by our DFT code in the ground state: 0.87 eV, indirect, from a point near k = (0.45, 0, 0) to Γ."]}, "run_times": {"this_calculation": ["VASP, HLE17 ground state and band-edge search (12 atoms, 5×5×5 k-mesh): 3.8 min on 16 vCPUs (AMD EPYC)."]}}